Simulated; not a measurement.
{"formula": "LaPdPtIn", "space_group": "R3m", "property": "Bader charges", "method": {"name": "r²SCAN, with Bader's analysis of the density", "program": "our DFT code", "known_error": "In our tests on over 100 crystals, our DFT code's and VASP's mean charges of an element differed by 0.01 e in the median, and by about 0.3 e at most, in perchlorates, where our DFT code's match a calculation with all the electrons."}, "notes": ["A Bader charge is not an oxidation state: in a salt it's usually smaller, and in an alloy it also counts how the atoms share the space.", "Our own script averages the atoms' charges, and gives any maximum of the density on a bond between two like atoms of a non-metal or metalloid to those atoms.", "Electrons between the atoms, as in an electride, count as an atom's unless the density has a maximum there.", "The values leave out spin–orbit coupling."], "values": {"mean_charges_e": {"La": 1.6, "Pd": -0.79, "Pt": -1.28, "In": 0.46}, "mean_basin_volumes_Å3": {"La": 21.6, "Pd": 22.4, "Pt": 25.9, "In": 19.5}}, "structure": {"cell": {"a": 4.643, "c": 14.359}, "sites": [["La", "3a", 0, 0, 0], ["Pd", "3a", 0, 0, 0.2116], ["Pt", "3a", 0, 0, 0.7865], ["In", "3a", 0, 0, 0.4972]], "relaxed_in": "r²SCAN", "starting_structure": "a calculated one from the Alexandria database"}, "ground_state": {"method": "r²SCAN", "program": "our DFT code", "energy_above_hull_meV_per_atom": 32, "magnetic_order": "none"}, "run_times": {"this_property": ["Our DFT code, r²SCAN single point with Bader charges (4 atoms, 14×14×14 k-mesh): 72 s on 4 vCPUs (Intel Xeon)."]}}